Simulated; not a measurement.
{"property": "formation energy and charge levels of a defect in a 2D semiconductor or insulator", "host": "monolayer PtS₂ (1T)", "formula": "PtS2", "defect": "Ag on a site of Pt", "symbol": "Ag_Pt", "series": ["Atoms on a site of Pt, in monolayer PtS₂, with what is put in changing", "Monolayers with Ag on the site of a cation, with the host changing"], "method": "Plane-wave PAW DFT in our DFT code, on a free-standing monolayer that repeats only in its plane, with no symmetry and no vibrations. r²SCAN+rVV10 made 74 rough relaxations in a cell of 36 sites at one k-point, from different sites, remade bonds, random moves and net spins, and from the lowest neutral shapes among 120 relaxations in the learned potential PET-MAD and in another. r²SCAN+rVV10 relaxed the lowest few at each charge in the main cell of 75 sites at Γ, and HSE06, which has no dispersion here, relaxed the lowest few of those, and each charge's shape at the next. r²SCAN+rVV10 also tried HSE06's lowest. rev-vdW-DF2 relaxed only r²SCAN+rVV10's lowest, or failing that HSE06's. Each of these three functionals has its own lattice, which is held. Forces were brought under 0.025 eV/Å. The charges from −2 to +2 were tried. The screened hybrid is a single point on HSE06's structure. It is r²SCAN with a share of exact exchange that follows the sheet's calculated screening, from 7% at short range to 100% at long range. Spin–orbit coupling is only in the values that name it, which are single points with any moment along the normal. Each listed charge's lowest state in the main cell was tested by our DFT code's search for lower electronic states. A charged cell is corrected to a lone defect by our own form of the dielectric-slab correction (after Komsa and others, Phys. Rev. X 4, 031044), with r²SCAN+rVV10's static polarisabilities and the far atoms' potentials.", "lab_check_and_known_error": "This kind missed its lab check for levels, sites and ionisation energies, and passed it for the type of doping. The levels were measured by tunnelling in Mo and W dichalcogenides on substrates, while these sheets are free, and are themselves uncertain by 0.1 to 0.35 eV. With spin–orbit shifts added, HSE06's one-electron levels missed 21 measured depths by 0.30 eV on average (14% of the gap, against a mark of 10%), mostly by being shallower, and ordered 87% of clearly different pairs rightly. Its charge transition levels missed 12 by 0.29 eV (15%), the screened hybrid's by 0.27 (14%), and both ordered only 55% rightly. HSE06 had the measured type of doping in 24 of 26 cases, and the site, shape or spin in 10 of 14, some of them measured on thicker crystals, and two hosts' ionisation energies missed by 3% on average. Before doubtful measurements were set aside those were 25 of 29, 10 of 15 and, for three hosts, 6%. No formation energy was checked against a measurement. In r²SCAN+rVV10, and mostly in Mo and W dichalcogenides, a cell about twice as large moved formation energies and levels by 0.02 eV on average (under 1% of the mean energy or gap), though a shallow carrier's can move by 0.2. In that functional VASP repeated 49 formation energies to 0.02 eV on average (0.7% of their mean size), and 99 levels to under 0.01 eV (0.3% of the gap). In 59 cases from across this kind, a search with three times the starts found an HSE06 state that was over 0.1 eV lower (4% of a typical gap) at 10 of 195 charges, by up to 0.85 eV, though at none in a Mo or W dichalcogenide.", "definitions": "A defect counts as named while its guests stay near their sites and no other atom leaves its own by most of a bond. Other defects of the same atoms, such as swaps, weren't searched in full. Charge transition levels are thermodynamic, between the lowest shapes and spins found at each charge, and include the weakly screened energy of charging a sheet in vacuum. Of the band gaps, only the screened hybrid's and G₀W₀'s have that energy too, so a level just beyond another method's edge (a negative depth) can be inside a free sheet's gap. The screened hybrid's depths can be a few tenths of an eV too large, as its gap is mostly wider than G₀W₀'s and lacks spin–orbit coupling. A substrate or a dielectric would narrow the gap, and make donors and acceptors shallower. A carrier spreads over the cell if its mean weight on the outer half of the atoms is over 60% of that on all. A charge that is only such a carrier isn't counted, and a method that doesn't hold a charge has no value for its levels. A defect that is positive at mid-gap acts as a donor, and one that is negative as an acceptor, while a neutral one may still be a deep trap. There two charges are given where a level lies within 0.1 eV, and a neutral defect's spread carrier counts as given up. The screening length is 2π times the in-plane polarisability. One-electron levels are Kohn–Sham eigenvalues above that method's valence band, aligned by the far atoms with no charge correction. They're among the ten bands on either side of the last filled one, less those that spread over the cell. Without spin or spin–orbit coupling each holds two electrons. HSE06's solid reservoirs have r²SCAN+rVV10's cells, which are scaled to its own minimum unless they hold layers, chains or molecules. In a limit that is rich in one of the host's elements, the monolayer sets the other's, and no further compound is considered. A method in which the monolayer is unstable against its elements has no such limits. Heights count from the bent sheet, and nearest atoms are in Å from the defect's middle, with z along the normal. Moments are Hirshfeld's. A small v is a vacancy.", "notes": ["HSE06 suits metals poorly, so its formation energies that rest on metallic Pt are less sure, though the levels don't rest on that. In HSE06, r²SCAN+rVV10 and rev-vdW-DF2 that metal has a cohesion of about 4.9, 6.1 and 5.9 eV an atom.", "Ag_Pt(-1) is counted, in r²SCAN+rVV10 and the runs that start from it, with a net spin of 2 μB.", "Ag_Pt(-1) has another spin within 0.05 eV in HSE06, so its spin is undecided.", "At the charge +2, r²SCAN+rVV10 didn't hold a further hole at the defect."], "host_values": {"lattice_constants_Å": {"HSE06": [3.525], "r²SCAN+rVV10": [3.524], "rev-vdW-DF2": [3.551]}, "bonds_in_HSE06_Å": {"Pt–S": [2.38]}, "band_gap_eV": {"HSE06": 2.69, "screened hybrid": 3.16, "r²SCAN+rVV10": 2.06, "rev-vdW-DF2": 1.76, "r²SCAN+rVV10 with spin–orbit coupling": 2.02, "G₀W₀ from r²SCAN, on HSE06's structure": 3.03}, "valence_band_from_the_vacuum_eV": {"HSE06": -7.02, "screened hybrid": -7.26, "r²SCAN+rVV10": -6.68, "rev-vdW-DF2": -6.56, "r²SCAN+rVV10 with spin–orbit coupling": -6.6}, "static_screening_length_in_r²SCAN+rVV10_Å": 37.1, "carriers_trapped_by_the_perfect_sheet": {"about": "In the same cells and methods, the sheet with no defect was searched for a pair of holes or of electrons that traps itself, from joined atoms and broken bonds, and in HSE06 for a single carrier, from a few distortions. A positive depth means that they are lower trapped than in the band, and a negative one that the state is metastable. No barrier to trapping was calculated, and none of this was checked against a measurement.", "states": [{"carriers": "an electron", "structure_in_HSE06": "No bond is made or broken. The largest moment is 0.37 μB, on Pt.", "transition": "(0/-1)", "below_the_conduction_band_eV": {"HSE06": -0.29, "screened hybrid": 0.0}}, {"carriers": "a hole", "structure_in_HSE06": "No bond is made or broken. The largest moment is 0.27 μB, on S.", "transition": "(+1/0)", "above_the_valence_band_eV": {"HSE06": -0.38}}]}, "formation_energy_eV_per_formula_unit": {"HSE06": -1.43, "r²SCAN+rVV10": -1.1, "rev-vdW-DF2": -0.99}}, "formation_energy_when_neutral_eV": {"from fcc Ag and fcc Pt": {"HSE06": 3.52, "r²SCAN+rVV10": 2.8, "rev-vdW-DF2": 2.57}, "on the two limits": "They are lower bounds, since a guest's own compounds with the host's elements may form first, which can raise them by several eV.", "Pt-rich, with Ag from fcc Ag": {"HSE06": 3.52, "r²SCAN+rVV10": 2.8, "rev-vdW-DF2": 2.57}, "S-rich, with Ag from fcc Ag": {"HSE06": 2.09, "r²SCAN+rVV10": 1.7, "rev-vdW-DF2": 1.58}}, "charge_with_the_Fermi_level_at_mid_gap": {"HSE06": "0", "screened hybrid": "0", "r²SCAN+rVV10": "0", "rev-vdW-DF2": "0"}, "charges_stable_within_the_gap": {"HSE06": [1, 0, -1], "screened hybrid": [1, 0, -1]}, "charge_transition_levels": [{"transition": "(+1/0)", "from_the_vacuum_eV": {"HSE06": -6.68, "screened hybrid": -6.63, "r²SCAN+rVV10": -6.52, "rev-vdW-DF2": -6.44, "r²SCAN+rVV10 with spin–orbit coupling": -6.52}, "above_the_valence_band_eV": {"HSE06": 0.34, "screened hybrid": 0.64, "r²SCAN+rVV10": 0.16, "rev-vdW-DF2": 0.12, "r²SCAN+rVV10 with spin–orbit coupling": 0.08}, "below_the_conduction_band_eV": {"HSE06": 2.35, "screened hybrid": 2.52, "r²SCAN+rVV10": 1.9, "rev-vdW-DF2": 1.64, "r²SCAN+rVV10 with spin–orbit coupling": 1.94}}, {"transition": "(0/-1)", "caution": "Some of these results are doubtful; see the notes after them.", "from_the_vacuum_eV": {"HSE06": -5.44, "screened hybrid": -5.36, "r²SCAN+rVV10": -5.3, "rev-vdW-DF2": -5.24, "r²SCAN+rVV10 with spin–orbit coupling": -5.3}, "above_the_valence_band_eV": {"HSE06": 1.58, "screened hybrid": 1.9, "r²SCAN+rVV10": 1.38, "rev-vdW-DF2": 1.32, "r²SCAN+rVV10 with spin–orbit coupling": 1.3}, "below_the_conduction_band_eV": {"HSE06": 1.11, "screened hybrid": 1.26, "r²SCAN+rVV10": 0.68, "rev-vdW-DF2": 0.44, "r²SCAN+rVV10 with spin–orbit coupling": 0.72}, "notes_on_the_results": {"caution": ["At the charge -1, r²SCAN+rVV10 has another shape or spin than HSE06, and rev-vdW-DF2 starts from that."]}}, {"transition": "(-1/-2)", "from_the_vacuum_eV": {"HSE06": -4.09, "screened hybrid": -4.08, "r²SCAN+rVV10": -4.01, "rev-vdW-DF2": -4.11, "r²SCAN+rVV10 with spin–orbit coupling": -4.0}, "above_the_valence_band_eV": {"HSE06": 2.93, "screened hybrid": 3.19, "r²SCAN+rVV10": 2.67, "rev-vdW-DF2": 2.45, "r²SCAN+rVV10 with spin–orbit coupling": 2.6}, "below_the_conduction_band_eV": {"HSE06": -0.24, "screened hybrid": -0.03, "r²SCAN+rVV10": -0.61, "rev-vdW-DF2": -0.69, "r²SCAN+rVV10 with spin–orbit coupling": -0.58}, "notes_on_the_results": {"caution": ["In HSE06 and the screened hybrid the perfect sheet's own level for trapped electrons is deeper than this one or within 0.2 eV of it, so in this step the defect holds them little better, if at all. At the charge -1, r²SCAN+rVV10 has another shape or spin than HSE06, and rev-vdW-DF2 starts from that."]}}], "agreement_of_the_methods": "HSE06, r²SCAN+rVV10 and rev-vdW-DF2 agree on the sign of the formation energy from the elements, and span 0.95 eV, or 27% of the largest. HSE06, screened hybrid, r²SCAN+rVV10 and rev-vdW-DF2 agree on its charge at mid-gap. From the vacuum, the 4 functionals' (+1/0) levels span 0.24 eV, or 9% of HSE06's gap. From the vacuum, the 4 functionals' (0/-1) levels span 0.20 eV, or 7% of HSE06's gap. From the vacuum, the 4 functionals' (-1/-2) levels span 0.10 eV, or 4% of HSE06's gap.", "states": [{"charge": 1, "method": "HSE06", "net_spin_μB": 0, "structure": "One Ag lies on a site of Pt, with 6 S at 2.42 Å.", "Bader_charges_e": ["Ag +0.60"], "one_electron_levels_in_the_gap_eV": {"HSE06": ["1.10 (×2): empty, 75% on S, 17% on Ag, 8% on Pt"], "r²SCAN+rVV10 with spin–orbit coupling": ["0.52 (×4): empty"]}, "charge_correction_eV": 0.81, "nearest_atoms": ["Ag 0.00 0.00 -0.01", "S 0.00 2.08 1.24", "S 1.80 -1.04 1.24", "S -1.80 -1.04 1.24", "S 0.00 -2.08 -1.25", "S 1.80 1.04 -1.25", "S -1.80 1.04 -1.25", "Pt -1.77 3.07 0.00", "Pt 1.77 -3.06 0.00", "Pt 3.54 0.00 0.00", "Pt 1.77 3.07 0.00", "Pt -1.77 -3.06 0.00", "Pt -3.54 0.00 0.00"], "next_states_found": [{"higher_by_eV": {"HSE06": 0.13}, "net_spin_μB": 2, "structure": "One Ag lies on a site of Pt, with 6 S at 2.39 (×4) and 2.80 (×2) Å."}]}, {"charge": 0, "method": "HSE06", "net_spin_μB": 1, "structure": "One Ag lies on a site of Pt, with 6 S at 2.40 (×4) and 2.62 (×2) Å.", "largest_moments_μB": ["S 0.30", "S 0.30", "Ag 0.16"], "Bader_charges_e": ["Ag +0.61"], "one_electron_levels_in_the_gap_eV": {"HSE06": ["0.35: up, filled, 77% on S, 14% on Ag, 9% on Pt", "1.57: up, empty, 72% on S, 20% on Ag, 9% on Pt", "0.36: down, filled, 79% on S, 16% on Pt, 5% on Ag", "1.53: down, empty, 76% on S, 15% on Ag, 9% on Pt", "1.71: down, empty, 72% on S, 19% on Ag, 9% on Pt"], "r²SCAN+rVV10 with spin–orbit coupling": ["0.01: filled", "0.22: filled", "0.42: filled", "0.94: empty", "0.98: empty", "1.07: empty"]}, "nearest_atoms": ["Ag 0.00 0.00 0.00", "S -0.04 2.08 1.21", "S -1.82 -1.01 1.21", "S 0.04 -2.08 -1.21", "S 1.82 1.01 -1.21", "S 1.94 -1.12 1.36", "S -1.94 1.12 -1.36", "Pt 1.77 3.06 0.00", "Pt -1.76 -3.06 0.00", "Pt -1.78 3.07 -0.04", "Pt 1.79 -3.07 0.04", "Pt -3.55 0.01 -0.04", "Pt 3.55 -0.01 0.04"]}, {"charge": -1, "method": "HSE06", "net_spin_μB": 0, "structure": "One Ag lies on a site of Pt, with 6 S at 2.38 (×4) and 2.85 (×2) Å.", "Bader_charges_e": ["Ag +0.61"], "one_electron_levels_in_the_gap_eV": {"HSE06": ["0.06 (×2): filled, 81% on S, 17% on Pt", "0.63: filled, 80% on S, 17% on Pt", "0.85: filled, 80% on S, 10% on Ag, 10% on Pt", "2.05: empty, 69% on S, 20% on Ag, 11% on Pt"], "r²SCAN+rVV10 with spin–orbit coupling": ["0.07: filled", "0.15: filled", "0.22: filled", "0.32: filled", "0.45: filled", "0.86 (×2): filled", "1.49 (×2): empty"]}, "charge_correction_eV": 0.82, "nearest_atoms": ["Ag 0.00 0.00 0.00", "S -1.83 -0.98 1.17", "S -0.06 2.07 1.17", "S 1.83 0.98 -1.18", "S 0.07 -2.07 -1.18", "S -2.10 1.21 -1.49", "S 2.11 -1.22 1.50", "Pt 1.76 3.04 0.00", "Pt -1.76 -3.05 0.00", "Pt -1.80 3.07 -0.07", "Pt -3.56 0.02 -0.07", "Pt 1.80 -3.07 0.07", "Pt 3.56 -0.03 0.07"], "next_states_found": [{"higher_by_eV": {"HSE06": 0.0}, "net_spin_μB": 2, "structure": "One Ag lies on a site of Pt, with 6 S at 2.52 Å."}, {"higher_by_eV": {"HSE06": 0.13}, "net_spin_μB": 0, "structure": "One Ag lies on a site of Pt, with 6 S at 2.38 (×2), 2.59 (×2) and 2.62 (×2) Å. Its moments are opposed (a broken-symmetry state), so this isn't a true gap between multiplets."}]}, {"charge": -2, "method": "HSE06", "net_spin_μB": 1, "structure": "One Ag lies on a site of Pt, with 6 S at 2.49 (×4) and 2.79 (×2) Å.", "largest_moments_μB": ["Ag 0.27", "S 0.16", "S 0.16", "S 0.16", "S 0.15"], "Bader_charges_e": ["Ag +0.57"], "one_electron_levels_in_the_gap_eV": {"HSE06": ["0.04 (×2): up, filled, 81% on S, 18% on Pt", "0.16: up, filled, 85% on S, 13% on Pt", "0.34: up, filled, 76% on S, 21% on Pt", "0.78: up, filled, 79% on S, 18% on Pt", "1.16: up, filled, 76% on S, 15% on Ag, 9% on Pt", "1.40: up, filled, 72% on S, 19% on Ag, 9% on Pt", "0.06 (×2): down, filled, 80% on S, 18% on Pt", "0.36: down, filled, 88% on S, 9% on Pt", "0.58: down, filled, 74% on S, 21% on Pt, 5% on Ag", "0.83: down, filled, 77% on S, 19% on Pt", "1.29: down, filled, 75% on S, 16% on Ag, 9% on Pt", "2.47: down, empty, 64% on S, 19% on Ag, 17% on Pt"], "r²SCAN+rVV10 with spin–orbit coupling": ["0.05 (×2): filled", "0.10: filled", "0.18: filled", "0.35: filled", "0.48: filled", "0.72: filled", "0.77: filled", "1.17: filled", "1.28: filled", "1.32: filled", "1.75: empty"]}, "charge_correction_eV": 3.29, "nearest_atoms": ["Ag 0.00 0.00 -0.01", "S -0.04 2.16 1.23", "S 0.04 -2.17 -1.24", "S -1.89 -1.05 1.23", "S 1.90 1.05 -1.24", "S 2.07 -1.19 1.43", "S -2.07 1.19 -1.44", "Pt -1.76 -3.06 0.00", "Pt 1.77 3.06 0.00", "Pt -1.79 3.08 -0.05", "Pt -3.56 0.02 -0.05", "Pt 1.80 -3.08 0.05", "Pt 3.56 -0.01 0.04"]}], "lowest_neutral_shapes_of_the_search": [{"method": "r²SCAN+rVV10, roughly, in the small cell", "above_the_lowest_eV": 0.0, "net_spin_μB": 1, "structure": "One Ag lies on a site of Pt, with 6 S at 2.43 (×4) and 2.61 (×2) Å."}, {"method": "r²SCAN+rVV10, roughly, in the small cell", "above_the_lowest_eV": 1.27, "net_spin_μB": 1, "structure": "One Ag lies 1.46 Å along the normal and 0.16 Å sideways from a site of Pt, with 3 S at 2.37 (×2) and 2.43 Å. From it, that site's other neighbours are 3 S at 3.35, 3.50 and 3.54 Å."}, {"method": "r²SCAN+rVV10, roughly, in the small cell", "above_the_lowest_eV": 1.64, "net_spin_μB": 1, "structure": "One Ag lies 1.81 Å along the normal and 0.53 Å sideways from a site of Pt, with 3 S at 2.33, 2.37 and 2.51 Å. From it, that site's other neighbours are 3 S at 3.32, 3.40 and 4.09 Å. Of the host's atoms, these have drawn together: S–S from 3.22 to 2.16 Å. The sheet bends by 0.2 Å across the cell."}], "run_times": ["r²SCAN+rVV10 single point in our DFT code (36 atoms): 13 s on 4 vCPUs (AMD EPYC).", "r²SCAN+rVV10 rough relaxations of the search, up to eight in turn, in our DFT code, 17 runs (36 atoms): 21 to 722 s each on 4 vCPUs (AMD EPYC, Intel Xeon).", "relaxations with a learned potential, and not DFT (36 atoms): 7 s on one shared H100.", "relaxations with the learned potential PET-MAD, and not DFT (36 atoms): 86 s on 16 vCPUs (AMD EPYC).", "r²SCAN+rVV10 single point in our DFT code, 6 runs (75 atoms): 23 to 144 s each on 16 vCPUs (AMD EPYC, Intel Xeon).", "r²SCAN+rVV10 relaxation in our DFT code, 8 runs (75 atoms): 26 to 151 s each on 16 vCPUs (AMD EPYC, Intel Xeon).", "HSE06 single point in our DFT code (75 atoms): 12 s on one H200.", "HSE06 relaxation in our DFT code, 11 runs (75 atoms): 9 to 18 s each on one H200.", "HSE06 search for a lower electronic state in our DFT code, 4 runs (75 atoms): 19 to 26 s each on one H200.", "r²SCAN+rVV10 search for a lower electronic state in our DFT code, 5 runs (75 atoms): 84 to 382 s each on 16 vCPUs (AMD EPYC, Intel Xeon).", "screened hybrid single point in our DFT code (75 atoms): 20 s on one H200.", "screened hybrid single point with a search for a lower electronic state in our DFT code, 4 runs (75 atoms): 27 to 59 s each on one H200.", "rev-vdW-DF2 single point in our DFT code (75 atoms): 12 s on 16 vCPUs (AMD EPYC).", "rev-vdW-DF2 relaxation with a search for a lower electronic state in our DFT code, 4 runs (75 atoms): 26 to 70 s each on 16 vCPUs (AMD EPYC, Intel Xeon).", "r²SCAN+rVV10 spin–orbit single point in our DFT code (75 atoms): 12 s on one H200.", "r²SCAN+rVV10 spin–orbit single point with a search for a lower electronic state in our DFT code, 4 runs (75 atoms): 13 to 19 s each on one H200.", "HSE06 search for a lower electronic state in our DFT code (75 atoms): 214 s on 32 vCPUs (AMD EPYC)."]}